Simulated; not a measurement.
{"formula": "Rb2HfO3", "space_group": "Cmcm", "property": "orbital make-up of the electronic states", "method": {"name": "r²SCAN, with Löwdin's projections of the states", "program": "our DFT code", "known_error": "In our tests on 61 crystals, our DFT code and VASP agreed within 0.05 eV on a centre and 1 point on a share nine times in ten, but another choice of orbitals often changes a share by 10 to 60% of itself, and typically moves a centre by 0.1 eV, or by 0.3 for an early metal's d and 0.7 for a metal's p."}, "notes": ["Our DFT code projects the states on free atoms' orbitals, made orthogonal by Löwdin's method, and our own script averages over energy, so counts and shares are approximate.", "A shell's centre is the mean energy of the middle 80% of its filled states, over all its element's atoms, and its marks are the means around their 10% and 90% points. Its count includes its share of the bonds, so a formally empty shell has one too.", "What a shell has below the lowest energy that is counted, as in the 2s bands of N, O and F, is left out, so its count can be short.", "Energies are from the valence-band top, and states are counted down to −12 eV, or −17 for Rb 4p. A shell may have gaps between its marks, so its centre is a mean and needn't be a level. Weight in a distant band can pull a mark far out, and the centre too.", "The shares of the highest filled and the lowest empty state are means over any states that are degenerate with them. Those within 0.3 eV can differ, since a flatter band nearby can outweigh that state.", "These states are calculated without spin–orbit coupling, which would split Hf 5d and Rb 4p.", "The remaining notes are on the crystal's structure and ground state.", "The gap in r²SCAN is typically 20 to 30% too narrow, by our tests."], "caution": "Some of these results are doubtful; see the notes after them.", "structure": {"cell": {"a": 10.738, "b": 7.4, "c": 5.834}, "sites": [["Rb", "8g", 0.1623, 0.1419, 0.25], ["Hf", "4c", 0, 0.5859, 0.25], ["O", "4c", 0, 0.8429, 0.25], ["O", "8e", 0.3759, 0, 0]], "relaxed_in": "r²SCAN", "starting_structure": "a calculated one, made by putting other elements into a structure from the Materials Project or the Crystallography Open Database and relaxing it with the learned potential PET-OMat"}, "values": {"filled_shells": {"Rb 4p": {"electrons_per_atom": 6.0, "centre_eV": -9.65, "lower_mark_eV": -10.0, "upper_mark_eV": -9.3}, "Hf 5d": {"electrons_per_atom": 1.9, "centre_eV": -2.1, "lower_mark_eV": -3.1, "upper_mark_eV": -1.1}, "O 2p": {"electrons_per_atom": 5.1, "centre_eV": -1.27, "lower_mark_eV": -2.7, "upper_mark_eV": -0.3}}, "shares_within_0.3_eV_of_the_valence_band_top_percent": {"O 2p": 96, "the rest": 4}, "shares_within_0.3_eV_of_the_conduction_band_bottom_percent": {"Hf 5d": 2, "O 2p": 1, "the rest": 97}, "shares_of_the_highest_filled_state_percent": {"O 2p": 98, "the rest": 2}, "shares_of_the_lowest_empty_state_percent": {"Hf 5d": 1, "the rest": 99}}, "ground_state": {"method": "r²SCAN", "program": "our DFT code", "energy_above_hull_meV_per_atom": 0, "magnetic_order": "none"}, "notes_on_the_results": {"notes": ["The highest energy at which Rb 4p holds most of the states is −9.26 eV, with no empty range between that and the next filled states.", "The rest of the states lies in shells that aren't named, such as most elements' outer s, or in no orbital, as between the atoms. At the conduction-band bottom it is so large that the named shells are a poor description. Most metals' empty p shells aren't projected on, so their neighbours' counts and shares take in part of that weight."]}, "run_times": {"this_property": ["Our DFT code, r²SCAN single point with density of states (12 atoms, 80 k-points, 810-point k-mesh for the density of states): 27 s on 16 vCPUs (Intel Xeon)."]}}